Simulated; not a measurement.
{"formula": "Li(O2)4", "space_group": "R-3m", "property": "a calculation that gave no result", "of": {"calculation": "the phonons' Boltzmann equation", "settings": {"functional": "r2SCAN", "temperature": 300, "grain": 100}}, "method": {"name": "the phonons' Boltzmann equation, for the crystal as relaxed in r²SCAN+rVV10", "program": "dft"}, "notes": ["The remaining notes are on the crystal's structure and ground state.", "r²SCAN+rVV10 can give a metal moments that are too large, or that the real one lacks, and can choose the wrong order."], "caution": "Some of these results are doubtful; see the notes after them.", "structure": {"cell": {"a": 5.662, "c": 11.282}, "sites": [["Li", "3a", 0, 0, 0], ["O", "6c", 0, 0, 0.4467], ["O", "18h", 0.1653, 0.8347, 0.7784]], "relaxed_in": "r²SCAN+rVV10", "starting_structure": "a calculated one from the Alexandria database"}, "ground_state": {"method": "r²SCAN+rVV10", "program": "dft", "energy_above_hull_meV_per_atom": 43, "magnetic_order": "ferrimagnetic"}, "notes_on_the_results": {"notes": ["The conductivity isn't settled, since the fitted force constants miss the harmonic forces by 17.5%, where the limit is 5%. That is a failure of the fit, which in a magnet or a metal can come of the electrons changing their state as the atoms move.", "The remaining notes are on the crystal's structure and ground state.", "The crystal's relaxation moved far from the starting structure.", "The crystal's relaxation began in space group C2/m with 9 atoms in the primitive cell, and ended within 0.03 Å of the higher symmetry of space group R-3m.", "The crystal's strongest bonds, judged by their lengths, formed chains before its relaxation, and now form a three-dimensional network.", "Learned potentials relaxed some other structures of this formula and put them higher, and DFT didn't calculate them, so one may still be lower.", "The crystal's O₂ or O₃ groups have unpaired electrons, which r²SCAN+rVV10 spreads into a band. The superoxides of K, Rb and Cs are really insulators (Kováčik et al., 2012, arXiv:1206.1423), and this crystal may well be one too."]}, "run_times": {"this_calculation": ["Drawing of randomly displaced supercells: 2 s on 4 vCPUs (AMD EPYC).", "r²SCAN+rVV10 single point, 104 runs (spin-polarised): from 7 s (27 atoms, 50 k-points) to 80 s (45 atoms, 72 k-points) on 16 vCPUs, summing to 45 min.", "phono3py, harmonic phonons, after a fit of force constants to given forces (9 atoms, 1,215 q-points): 18 s on 16 vCPUs (Intel Xeon).", "Together these used 12 vCPU-hours."]}}